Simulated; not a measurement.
{"molecule": "Y(NH2)(OEt)2", "what": "How amidodiethoxoyttrium ionises, takes up an electron and breaks into ions, in the gas", "formula": "C4H12NO2Y", "ligands": {"NH2": "amido", "OEt": "ethoxo"}, "about": "Each species is calculated as one molecule in vacuum, in its lowest form found. Molecules are chosen to fill series, and some have never been made.", "series": ["The ions of M(NH2)(OEt)2, in the gas", "The ions of Y(OEt)2X, in the gas", "The ions of Y(NH2)X2, in the gas", "The ions of Y(NH2)₃₋ₙ(OEt)ₙ, in the gas", "Ions by the loss of NH2 from M(NH2)(OEt)2, in the gas", "Ions by the loss of X from Y(OEt)2X, in the gas", "Ions by the loss of NH2 from Y(NH2)X2, in the gas", "Ions by the loss of OEt from M(NH2)(OEt)2, in the gas", "Ions by the loss of OEt from Y(OEt)2X, in the gas", "Ions by the loss of X from Y(NH2)X2, in the gas"], "method": {"program": "PySCF 2.15.1, with density fitting. Our own code converges most of its orbitals, by direct minimisation, moves the atoms, and does some of its sums in a faster order.", "structures": "Relaxed in ωB97X-D3(BJ) and def2-TZVP (def2-SVP on C and H past 12 atoms), with core potentials beyond Kr, and with diffuse s and p functions for an anion. Differences of its forces gave the harmonic vibrations. Hirshfeld's charges and spins rest on spherical, spin-restricted Hartree–Fock atoms in their ground configurations, with fractional fillings.", "search": "A neutral's shapes, conformers and spins were searched with the learned potential OrbMol-v2, and then with DFT. Each ion was relaxed in its likely spins, first in def2-SVP, from the neutral's structure, from forms that the potential proposed and, with up to 8 atoms, from stretched and bent ones. It's the lowest form that any start reached, even if its bonds changed. Other isomers weren't searched for, and may lie lower.", "energies": "Differences of single points on those structures, with all electrons and scalar relativity (X2C), in x2c-TZVPPall with diffuse s, p and d functions (on H, x2c-TZVPall with a diffuse s). Each electronic state is the lowest found in ωB97X-D3(BJ), and the other methods start from it. Open shells are unrestricted, and so is a singlet where that was found to lower it. The main method is ωB97M-V, whose VV10 term is added after convergence, and B2GP-PLYP is a double hybrid. Each species has the spin that is lowest in ωB97M-V, unless all three other functionals put another lower. PBE0, and r²SCAN more so, tend to spread a hole or an extra electron too widely, which makes such ions too stable. An anion counts only if it holds its electron, in ωB97M-V and at its own structure, since the energy of one that doesn't depends on the basis.", "CCSD(T)": "On BHandHLYP's determinant of the same state, in x2c-QZVPPall with diffuse s to f functions (on H, x2c-TZVPPall with diffuse s and p). The empty orbitals are cut to the natural ones with fillings over about 10⁻⁴, and MP2 adds the rest. The valence is correlated, with the outer core of groups 1 to 12 and the filled d shell of groups 13 and 14. It isn't extrapolated to a complete basis.", "shared_terms": "Every method's value includes the same spin–orbit shift, from two-component X2C with Boettger's screening, in a split-valence basis, with 30% exact and 70% non-collinear Slater exchange, whose spin part is scaled where a transition metal's spin would otherwise change. In tests that scaling itself lowered a state by up to 0.14 eV (2% of an ionisation energy), and which states had it isn't recorded. The shift can also miss much of a degenerate level's lowering, which matters most in small radicals of heavy metals. Adiabatic values and thresholds are for 0 K, with the same unscaled zero-point energies. Vertical ones have none. An affinity is positive where the anion lies below the neutral.", "neutrals_whose_search_was_refined_in_PBE0-D3(BJ)_in_dft": ["Y(NH2)(OEt)2", "Y(OEt)2", "NH2", "OEt"]}, "checks_against_measurements": ["On 24 measured vertical ionisation energies of transition metals' compounds (d⁰ and d¹⁰ halides and oxides, metallocenes and two carbonyls), ωB97M-V is off by a mean of 0.22 eV (2.3%), which passes the limit of 5% that was set beforehand, as do its trends. It had no case like this one, so this counts as unchecked.", "On 23 measured adiabatic ionisation energies of transition metals' compounds (small oxides, carbonyls, Cp compounds and three monofluorides), ωB97M-V is off by a mean of 0.22 eV (2.9%), which passes the limit of 5% that was set beforehand, as do its trends. It had no case like this one, so this counts as unchecked.", "On 36 measured adiabatic electron affinities of transition metals' compounds (mostly oxides and carbonyls, with only two halides), ωB97M-V is off by a mean of 0.20 eV (9.8%), which passes the limit of 12% that was set beforehand, as do its trends. It had no case like this one, so this counts as unchecked.", "On 14 measured vertical detachment energies (two thirds of them of metal halides' closed-shell anions), ωB97M-V is off by a mean of 0.13 eV (2.7%), but that is too few to judge. It gave no value for 1 more. Its mean signed error is -2.0%, and its largest is 0.22 eV. Its differences between related molecules are 17% off, and 5 of the 5 that are clearly not zero have the right sign. The other methods' mean errors are PBE0-D3(BJ) 11.1% on 14, r²SCAN-D4 15.0% on 14, B2GP-PLYP-D3(BJ) 5.4% on 14, CCSD(T) 1.2% on 14.", "On 16 measured thresholds of dissociative ionisation (of halomethanes, three hydrides and three carbonyls), ωB97M-V is off by a mean of 0.25 eV (2.1%), which passes the limit of 3% that was set beforehand, as do its trends. It had no case like this one, so this counts as unchecked.", "Vertical affinities and the other thresholds have no check of their own."], "check_of_the_search": "120 of these molecules, of up to 25 atoms, were drawn at random and calculated again from other starts, with twice the search. Of 63 main-group ones, 59 kept their ionisation energies and adiabatic affinity within 0.05 eV (about 0.5% of an ionisation energy), and in 1 a value changed by over 0.2 eV or only one search found the ion. Of 57 with a transition metal, 54 kept their ionisation energies and adiabatic affinity within 0.05 eV (about 0.5% of an ionisation energy), and in none a value changed by over 0.2 eV or only one search found the ion.", "check_in_a_second_code": "Psi4 1.11 repeated ωB97M-V's single points for 56 small molecules drawn at random, from its own first guess and with no search for the electronic state. Of 99 adiabatic ionisation energies and affinities, 88 agree within 0.02 eV (about 0.2% of an ionisation energy, or 1% of an affinity), and 9 differ by over 0.1 eV. In 8 of those Psi4's total energies are the higher, as they would be if it stopped in a higher state. The median difference is 0.3 meV. ", "doubts": ["Some of these results are doubtful; see the notes after them."], "ionisation": {"vertical_ionisation_energy": {"eV": {"ωB97M-V": 8.73, "PBE0-D3(BJ)": 8.38, "r²SCAN-D4": 8.02, "B2GP-PLYP-D3(BJ)": 8.65, "CCSD(T)": 8.73}, "agreement": "They agree on its sign, and span 0.71 eV (8% of ωB97M-V's).", "of_which_eV": {"spin–orbit": 0.0}}, "adiabatic_ionisation_energy": {"eV": {"ωB97M-V": 7.98, "PBE0-D3(BJ)": 7.82, "r²SCAN-D4": 7.7, "B2GP-PLYP-D3(BJ)": 7.9, "CCSD(T)": 7.98}, "agreement": "They agree on its sign, and span 0.28 eV (4% of ωB97M-V's).", "of_which_eV": {"zero-point": 0.0, "spin–orbit": 0.0}}, "the_ion's_relaxation_from_the_neutral's_structure_in_ωB97M-V_eV": -0.75, "the_orbital_that_is_emptied_in_ωB97M-V": {"percent_on": {"N 2p": 89, "Y 4d": 7}, "rms_radius_Å": 1.3, "without_that_electron_it_is_a": "doublet"}}, "attachment": {"vertical_electron_affinity": {"eV": {"ωB97M-V": 0.04, "PBE0-D3(BJ)": 0.25, "r²SCAN-D4": 0.29, "B2GP-PLYP-D3(BJ)": 0.15, "CCSD(T)": 0.2}, "agreement": "They leave its sign open, as one is within 0.05 eV of zero, and span 0.25 eV.", "of_which_eV": {"spin–orbit": 0.0}}, "adiabatic_electron_affinity": {"eV": {"ωB97M-V": 0.28, "PBE0-D3(BJ)": 0.46, "r²SCAN-D4": 0.5, "B2GP-PLYP-D3(BJ)": 0.38, "CCSD(T)": 0.45}, "agreement": "They agree on its sign, and span 0.22 eV (79% of ωB97M-V's).", "of_which_eV": {"zero-point": 0.06, "spin–orbit": 0.0}}, "anion's_vertical_detachment_energy": {"eV": {"ωB97M-V": 0.47, "PBE0-D3(BJ)": 0.63, "r²SCAN-D4": 0.63, "B2GP-PLYP-D3(BJ)": 0.57, "CCSD(T)": 0.64}, "agreement": "They agree on its sign, and span 0.17 eV (36% of ωB97M-V's).", "of_which_eV": {"spin–orbit": 0.0}}, "the_ion's_relaxation_from_the_neutral's_structure_in_ωB97M-V_eV": -0.18, "the_extra_electron's_orbital_in_the_relaxed_anion_in_ωB97M-V": {"percent_on": {"Y 5s": 44, "Y 4d": 16, "beyond the free atoms' filled and partly filled shells": 37}, "rms_radius_Å": 3.0, "without_that_electron_it_is_a": "singlet"}}, "breaking": {"a_threshold_is": "The least energy that an electron has to bring, for two parts at rest in their lowest forms. An ion can appear later than that, since no barrier or rate of breaking is calculated, and attachment happens only at the molecule's resonances, which aren't calculated either. A negative threshold means that the step gives out energy. To break a bond into neutrals or an ion pair, an electron usually has to excite the molecule first, which can take several eV more than the energy given. Only the breaks that are listed were calculated, and another, such as one within a ligand or the loss of H2 or HX, may need less.", "breaks": [{"parts": [{"species": "Y(OEt)2", "name": "diethoxoyttrium", "spins": {"Y(OEt)2": "doublet", "Y(OEt)2⁺": "singlet", "Y(OEt)2⁻": "singlet"}, "in_ωB97M-V_eV": {"adiabatic ionisation energy": 5.34, "adiabatic electron affinity": 0.8}}, {"species": "NH2", "name": "amino radical", "spins": {"NH2": "doublet", "NH2⁺": "triplet", "NH2⁻": "singlet"}, "in_ωB97M-V_eV": {"adiabatic ionisation energy": 11.11, "adiabatic electron affinity": 0.67}}], "thresholds": [{"bond dissociation energy at 0 K": "Y(NH2)(OEt)2 → Y(OEt)2 + NH2", "eV": {"ωB97M-V": 4.1, "PBE0-D3(BJ)": 3.85, "r²SCAN-D4": 3.81, "B2GP-PLYP-D3(BJ)": 3.97, "CCSD(T)": 4.04}, "agreement": "They agree on its sign, and span 0.29 eV (7% of ωB97M-V's).", "of_which_eV": {"zero-point": -0.12, "spin–orbit": 0.0}}, {"dissociative ionisation": "e⁻ + Y(NH2)(OEt)2 → Y(OEt)2⁺ + NH2 + 2 e⁻", "eV": {"ωB97M-V": 9.44, "PBE0-D3(BJ)": 9.25, "r²SCAN-D4": 9.16, "B2GP-PLYP-D3(BJ)": 9.36, "CCSD(T)": 9.46}, "agreement": "They agree on its sign, and span 0.30 eV (3% of ωB97M-V's).", "of_which_eV": {"zero-point": -0.09, "spin–orbit": 0.0}, "dissociation_energy_of_Y(NH2)(OEt)2⁺_into_these_in_ωB97M-V_eV": 1.46}, {"dissociative ionisation": "e⁻ + Y(NH2)(OEt)2 → Y(OEt)2 + NH2⁺ + 2 e⁻", "eV": {"ωB97M-V": 15.21, "PBE0-D3(BJ)": 14.95, "r²SCAN-D4": 14.89, "B2GP-PLYP-D3(BJ)": 15.05, "CCSD(T)": 15.16}, "agreement": "They agree on its sign, and span 0.32 eV (2% of ωB97M-V's).", "of_which_eV": {"zero-point": -0.19, "spin–orbit": 0.0}, "dissociation_energy_of_Y(NH2)(OEt)2⁺_into_these_in_ωB97M-V_eV": 7.23}, {"dissociative attachment": "e⁻ + Y(NH2)(OEt)2 → Y(OEt)2⁻ + NH2", "eV": {"ωB97M-V": 3.3, "PBE0-D3(BJ)": 3.16, "r²SCAN-D4": 3.19, "B2GP-PLYP-D3(BJ)": 3.21, "CCSD(T)": 3.08}, "agreement": "They agree on its sign, and span 0.22 eV (7% of ωB97M-V's).", "of_which_eV": {"zero-point": -0.16, "spin–orbit": 0.0}, "dissociation_energy_of_Y(NH2)(OEt)2⁻_into_these_in_ωB97M-V_eV": 3.58}, {"dissociative attachment": "e⁻ + Y(NH2)(OEt)2 → Y(OEt)2 + NH2⁻", "eV": {"ωB97M-V": 3.43, "PBE0-D3(BJ)": 3.31, "r²SCAN-D4": 3.28, "B2GP-PLYP-D3(BJ)": 3.32, "CCSD(T)": 3.31}, "agreement": "They agree on its sign, and span 0.15 eV (4% of ωB97M-V's).", "of_which_eV": {"zero-point": -0.14, "spin–orbit": 0.0}, "dissociation_energy_of_Y(NH2)(OEt)2⁻_into_these_in_ωB97M-V_eV": 3.71}, {"ion pair": "e⁻ + Y(NH2)(OEt)2 → Y(OEt)2⁺ + NH2⁻ + e⁻", "eV": {"ωB97M-V": 8.77, "PBE0-D3(BJ)": 8.71, "r²SCAN-D4": 8.63, "B2GP-PLYP-D3(BJ)": 8.71, "CCSD(T)": 8.74}, "agreement": "They agree on its sign, and span 0.14 eV (2% of ωB97M-V's).", "of_which_eV": {"zero-point": -0.1, "spin–orbit": 0.0}}]}, {"parts": [{"species": "Y(NH2)(OEt)", "name": "amido(ethoxo)yttrium", "spins": {"Y(NH2)(OEt)": "doublet", "Y(NH2)(OEt)⁺": "singlet", "Y(NH2)(OEt)⁻": "singlet"}, "in_ωB97M-V_eV": {"adiabatic ionisation energy": 5.36, "adiabatic electron affinity": 0.78}}, {"species": "OEt", "name": "ethoxyl radical", "spins": {"OEt": "doublet", "OEt⁺": "singlet", "OEt⁻": "singlet"}, "in_ωB97M-V_eV": {"adiabatic ionisation energy, to OEt⁺ (rearranged)": 6.28, "adiabatic electron affinity": 1.55}, "notes": ["OEt⁺ has 1 stretched or broken C–H bond (1.89 Å) and 1 new O–H contact at a bonding distance (0.98 Å).", "In the search's def2-SVP, the lowest form with the neutral's bonds is a triplet 3.9 eV higher, which may not be a minimum."]}], "thresholds": [{"bond dissociation energy at 0 K": "Y(NH2)(OEt)2 → Y(NH2)(OEt) + OEt", "eV": {"ωB97M-V": 4.82, "PBE0-D3(BJ)": 4.55, "r²SCAN-D4": 4.56, "B2GP-PLYP-D3(BJ)": 4.82, "CCSD(T)": 4.91}, "agreement": "They agree on its sign, and span 0.36 eV (7% of ωB97M-V's).", "of_which_eV": {"zero-point": -0.14, "spin–orbit": 0.0}}, {"dissociative ionisation": "e⁻ + Y(NH2)(OEt)2 → Y(NH2)(OEt)⁺ + OEt + 2 e⁻", "eV": {"ωB97M-V": 10.18, "PBE0-D3(BJ)": 9.96, "r²SCAN-D4": 9.91, "B2GP-PLYP-D3(BJ)": 10.25, "CCSD(T)": 10.38}, "agreement": "They agree on its sign, and span 0.47 eV (5% of ωB97M-V's).", "of_which_eV": {"zero-point": -0.1, "spin–orbit": 0.0}, "dissociation_energy_of_Y(NH2)(OEt)2⁺_into_these_in_ωB97M-V_eV": 2.2}, {"dissociative ionisation": "e⁻ + Y(NH2)(OEt)2 → Y(NH2)(OEt) + OEt⁺ (rearranged) + 2 e⁻", "eV": {"ωB97M-V": 11.1, "PBE0-D3(BJ)": 10.96, "r²SCAN-D4": 11.0, "B2GP-PLYP-D3(BJ)": 11.11, "CCSD(T)": 11.22}, "agreement": "They agree on its sign, and span 0.26 eV (2% of ωB97M-V's).", "of_which_eV": {"zero-point": -0.03, "spin–orbit": 0.0}, "dissociation_energy_of_Y(NH2)(OEt)2⁺_into_these_in_ωB97M-V_eV": 3.12}, {"dissociative attachment": "e⁻ + Y(NH2)(OEt)2 → Y(NH2)(OEt)⁻ + OEt", "eV": {"ωB97M-V": 4.05, "PBE0-D3(BJ)": 3.87, "r²SCAN-D4": 3.96, "B2GP-PLYP-D3(BJ)": 4.07, "CCSD(T)": 3.97}, "agreement": "They agree on its sign, and span 0.20 eV (5% of ωB97M-V's).", "of_which_eV": {"zero-point": -0.18, "spin–orbit": 0.0}, "dissociation_energy_of_Y(NH2)(OEt)2⁻_into_these_in_ωB97M-V_eV": 4.33}, {"dissociative attachment": "e⁻ + Y(NH2)(OEt)2 → Y(NH2)(OEt) + OEt⁻", "eV": {"ωB97M-V": 3.28, "PBE0-D3(BJ)": 3.09, "r²SCAN-D4": 3.07, "B2GP-PLYP-D3(BJ)": 3.21, "CCSD(T)": 3.25}, "agreement": "They agree on its sign, and span 0.21 eV (6% of ωB97M-V's).", "of_which_eV": {"zero-point": -0.14, "spin–orbit": 0.0}, "dissociation_energy_of_Y(NH2)(OEt)2⁻_into_these_in_ωB97M-V_eV": 3.56}, {"ion pair": "e⁻ + Y(NH2)(OEt)2 → Y(NH2)(OEt)⁺ + OEt⁻ + e⁻", "eV": {"ωB97M-V": 8.64, "PBE0-D3(BJ)": 8.5, "r²SCAN-D4": 8.42, "B2GP-PLYP-D3(BJ)": 8.65, "CCSD(T)": 8.73}, "agreement": "They agree on its sign, and span 0.31 eV (4% of ωB97M-V's).", "of_which_eV": {"zero-point": -0.1, "spin–orbit": 0.0}}]}], "notes": ["In ωB97M-V the lowest dissociative ionisation here is e⁻ + Y(NH2)(OEt)2 → Y(OEt)2⁺ + NH2 + 2 e⁻, at 9.44 eV. It's the lowest in the other methods too.", "In ωB97M-V the lowest dissociative attachment here is e⁻ + Y(NH2)(OEt)2 → Y(NH2)(OEt) + OEt⁻, at 3.28 eV. Another is lower in CCSD(T)."]}, "structures": [{"species": "Y(NH2)(OEt)2", "spin": "singlet", "in_ωB97X-D3(BJ)": {"parts": [{"part": "Y", "count": 1, "Hirshfeld_charge_e": 0.94}, {"part": "NH2", "count": 1, "distances_Å": {"Y–N": 2.161}, "Hirshfeld_charge_e": -0.3}, {"part": "OEt", "count": 2, "distances_Å": {"Y–O": 2.037}, "Hirshfeld_charge_e": -0.32}], "angles_degrees": {"N–Y–O": [117], "O–Y–O": [125]}, "zero_point_energy_eV": 4.459, "atoms_Å": "Y 0.000 0.000 0.000; N -1.484 -1.361 0.786; H -1.922 -2.133 0.297; H -1.888 -1.352 1.716; C 0.897 3.889 1.255; C 1.140 2.566 1.970; O 0.656 1.481 1.234; H 1.282 4.737 1.845; H -0.182 4.047 1.091; H 1.399 3.895 0.273; H 0.654 2.591 2.966; H 2.225 2.442 2.154; C 0.126 0.523 -4.171; C 0.996 -0.340 -3.266; O 0.587 -0.266 -1.932; H -0.927 0.199 -4.116; H 0.453 0.454 -5.222; H 0.178 1.580 -3.863; H 2.052 -0.018 -3.357; H 0.957 -1.392 -3.613"}}, {"species": "Y(NH2)(OEt)2⁺", "spin": "doublet", "⟨S²⟩_in_ωB97M-V": 0.75, "starts_relaxed": {"by the learned potential": 38, "by DFT": 3}, "in_ωB97X-D3(BJ)": {"parts": [{"part": "Y", "count": 1, "Hirshfeld_charge_e": 1.09, "Hirshfeld_spin": 0.04}, {"part": "NH2", "count": 1, "distances_Å": {"Y–N": 2.469}, "Hirshfeld_charge_e": 0.3, "Hirshfeld_spin": 0.95}, {"part": "OEt", "count": 2, "distances_Å": {"Y–O": 1.962}, "Hirshfeld_charge_e": -0.2, "Hirshfeld_spin": 0.0}], "angles_degrees": {"N–Y–O": [101, 102], "O–Y–O": [118]}, "zero_point_energy_eV": 4.46, "atoms_Å": "Y 0.000 0.000 0.000; N -2.222 -0.940 0.526; H -2.788 -1.544 -0.079; H -2.813 -0.679 1.322; C -0.067 3.977 0.037; C -0.134 3.100 1.275; O -0.081 1.721 0.938; H -0.113 5.041 0.318; H -0.910 3.767 -0.641; H 0.874 3.811 -0.511; H -1.069 3.285 1.832; H 0.703 3.323 1.957; C -0.501 1.860 -3.480; C -0.076 0.410 -3.327; O -0.033 0.024 -1.961; H -1.507 2.021 -3.060; H -0.527 2.144 -4.543; H 0.204 2.533 -2.965; H 0.925 0.250 -3.764; H -0.775 -0.260 -3.856"}}, {"species": "Y(NH2)(OEt)2⁻", "spin": "doublet", "⟨S²⟩_in_ωB97M-V": 0.75, "starts_relaxed": {"by the learned potential": 38, "by DFT": 3}, "in_ωB97X-D3(BJ)": {"parts": [{"part": "Y", "count": 1, "Hirshfeld_charge_e": 0.2, "Hirshfeld_spin": 0.93}, {"part": "NH2", "count": 1, "distances_Å": {"Y–N": 2.198}, "Hirshfeld_charge_e": -0.37, "Hirshfeld_spin": 0.02}, {"part": "OEt", "count": 2, "distances_Å": {"Y–O": 2.067}, "Hirshfeld_charge_e": -0.41, "Hirshfeld_spin": 0.02}], "angles_degrees": {"N–Y–O": [108], "O–Y–O": [113]}, "zero_point_energy_eV": 4.4, "atoms_Å": "Y 0.000 0.000 0.000; N -2.067 -0.651 0.370; H -2.634 -1.241 -0.229; H -2.641 -0.413 1.171; C 0.272 4.062 0.038; C 0.345 3.158 1.271; O 0.278 1.819 0.940; H 0.322 5.130 0.315; H -0.669 3.884 -0.508; H 1.106 3.838 -0.647; H -0.482 3.435 1.963; H 1.287 3.380 1.820; C -0.340 1.850 -3.595; C 0.324 0.490 -3.370; O 0.282 0.105 -2.044; H -1.394 1.814 -3.275; H -0.305 2.147 -4.659; H 0.166 2.625 -2.997; H 1.374 0.542 -3.732; H -0.182 -0.264 -4.015"}}], "notes_on_the_results": {"doubts": ["OEt keeps 1 imaginary mode, of up to 64i cm⁻¹, which pushing the atoms that way didn't remove."]}, "run_times": ["ωB97X-D3(BJ) relaxations of a neutral species, with its vibrations, and its single points in four functionals and with spin–orbit coupling, and its ions at that structure, its Hartree–Fock orbitals and its dipole in small fields, in PySCF, 3 runs (12 to 20 atoms): 1,029 to 1,621 s each on 8 vCPUs (AMD EPYC).", "CCSD(T) in a quadruple-zeta basis, in PySCF, 11 runs (17 to 20 atoms): 549 to 14,720 s each on 32 vCPUs (AMD EPYC, Intel Xeon).", "search over the ions' shapes, conformers and spins, with the learned potential OrbMol-v2, 5 runs (3 to 20 atoms): 16 to 101 s each on 4 vCPUs (AMD EPYC, Intel Xeon).", "ωB97X-D3(BJ) relaxations of a cation, with its vibrations, and its single points in four functionals and with spin–orbit coupling, in PySCF, 3 runs (12 to 20 atoms): 468 to 1,486 s each on 8 vCPUs (AMD EPYC).", "ωB97X-D3(BJ) relaxations of an anion, with its vibrations, and its single points in four functionals and with spin–orbit coupling, in PySCF, 3 runs (12 to 20 atoms): 841 to 2,243 s each on 8 vCPUs (AMD EPYC, Intel Xeon).", "CCSD(T) in a quadruple-zeta basis, in PySCF, with no result as it ran out of memory: 6,099 s on 32 vCPUs (AMD EPYC).", "CCSD(T) in a quadruple-zeta basis, in PySCF (20 atoms): 11,800 s on 60 vCPUs (AMD EPYC).", "ωB97X-D3(BJ) relaxations of a neutral species, with its vibrations, and its single points in four functionals and with spin–orbit coupling, and its ions at that structure, its Hartree–Fock orbitals and its dipole in small fields, in PySCF, 2 runs (3 to 8 atoms): 36 to 363 s each on 4 vCPUs (AMD EPYC).", "CCSD(T) in a quadruple-zeta basis, in PySCF, 6 runs (3 to 8 atoms): 9 to 244 s each on 4 vCPUs (AMD EPYC).", "ωB97X-D3(BJ) relaxations of a cation, with its vibrations, and its single points in four functionals and with spin–orbit coupling, in PySCF, 2 runs (3 to 8 atoms): 22 to 271 s each on 4 vCPUs (AMD EPYC).", "ωB97X-D3(BJ) relaxations of an anion, with its vibrations, and its single points in four functionals and with spin–orbit coupling, in PySCF, 2 runs (3 to 8 atoms): 26 to 289 s each on 4 vCPUs (AMD EPYC).", "search over shapes, conformers and spins, with the learned potential OrbMol-v2 (12 atoms): 31 s on 4 vCPUs (AMD EPYC).", "CCSD(T) in a quadruple-zeta basis, in PySCF, 6 runs (12 atoms): 148 to 994 s each on 16 vCPUs (AMD EPYC)."]}